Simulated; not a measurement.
{"formula": "Ni5In3Ge2", "space_group": "Cmcm", "property": "relaxed structure and formation energy", "method": {"name": "r²SCAN", "program": "dft", "known_error": "On alloys and other crystals with few anions or none in our tests, it missed measured formation enthalpies by 0.05 eV per atom and volumes by 1.5% on average. Its competing phases and elements may have used any of our builds. Put on one zero, their energies agreed within 0.13 meV per atom in nine of ten, but about one magnetic run in fifty ended in another state."}, "notes": ["A learned potential took the relaxation's first steps, and DFT finished it. No distortion of lower symmetry was looked for, except any that an order of spins or orbitals brings, so the crystal may be unstable against one.", "The hull is built from a list of measured and predicted phases of these elements, in the same method. Most of those were relaxed by a learned potential and then loosely by DFT, which in a few left the potential's cell as it was.", "In our tests the cohesive energies of 22 transition metals missed by 0.4 eV per atom on average, and a compound carries its elements' errors in proportion.", "The states at the Fermi level are averaged over about 0.1 eV.", "A label such as Ni1 counts that element's sites, in the structure's order.", "Our list of phases has no other structure of this formula, so none was compared."], "structure": {"cell": {"a": 3.961, "b": 12.555, "c": 11.818}, "sites": [["Ni", "4c", 0, 0.3395, 0.25], ["Ni", "8f", 0, 0.1572, 0.1435], ["Ni", "8f", 0, 0.4773, 0.6454], ["In", "4a", 0, 0, 0], ["In", "8f", 0, 0.3322, 0.0261], ["Ge", "4c", 0, 0.707, 0.25], ["Ge", "4c", 0, 0.9642, 0.25]], "relaxed_in": "r²SCAN", "before_relaxation": {"source": "a calculated one from the Open Quantum Materials Database", "space_group": "Cmcm", "cell": {"a": 4.005, "b": 12.724, "c": 11.941}, "sites": [["Ni", "4c", 0, 0.3397, 0.25], ["Ni", "8f", 0, 0.1573, 0.1434], ["Ni", "8f", 0, 0.477, 0.6452], ["In", "4a", 0, 0, 0], ["In", "8f", 0, 0.332, 0.0261], ["Ge", "4c", 0, 0.7084, 0.25], ["Ge", "4c", 0, 0.9629, 0.25]]}}, "values": {"formation_energy_eV_per_atom": -0.193, "energy_above_hull_meV_per_atom": 54, "cohesive_energy_eV_per_atom": 4.01, "band_gap_eV": 0.0, "states_at_fermi_level_per_eV_per_atom": 0.4, "unenhanced_sommerfeld_coefficient_mJ_per_K2_per_mol_of_atoms": 0.94, "density_g_per_cm3": 8.85, "volume_Å3_per_atom": 14.69, "magnetic_order": "none", "dimensions_of_bonding": 3, "is_polar": false, "nearest_neighbours_Å": {"Ni–Ge": 2.43, "Ni–In": 2.6}, "neighbours": {"Ni1": "4 Ge (2 at 2.52 and 2 at 2.59 Å), 4 Ni at 2.61 Å and 2 In at 2.65 Å", "Ni2": "3 Ge (2 at 2.43 and 1 at 2.73 Å), 4 Ni (1 at 2.52, 2 at 2.60 and 1 at 2.61 Å) and 4 In (2 at 2.60 and 2 at 2.82 Å)", "Ni3": "3 Ge (2 at 2.45 and 1 at 2.62 Å), 4 Ni (1 at 2.47, 2 at 2.60 and 1 at 2.61 Å) and 4 In (2 at 2.64, 1 at 2.73 and 1 at 2.78 Å)", "In1": "6 Ni (2 at 2.60 and 4 at 2.64 Å), 4 In at 2.91 Å and 2 Ge at 2.99 Å", "In2": "6 Ni at 2.60 to 2.82 Å and 4 In (2 at 2.91 and 2 at 2.93 Å)", "Ge1": "8 Ni (4 at 2.43, 2 at 2.59 and 2 at 2.62 Å)", "Ge2": "8 Ni (4 at 2.45, 2 at 2.52 and 2 at 2.73 Å) and 2 In at 2.99 Å"}, "shortest_distances_of_other_pairs_Å": {"Ge–Ge": 3.23}, "lowest_mixture_of_other_formulas": [{"formula": "Ni3Ge2", "space_group": "Pnma", "share_of_atoms": 0.5, "formation_energy_eV_per_atom": -0.271, "structure_is_by_analogy": true}, {"formula": "Ni2In3", "space_group": "P-3m1", "share_of_atoms": 0.5, "formation_energy_eV_per_atom": -0.223, "structure_is_from": "the Materials Project"}], "energy_above_that_mixture_meV_per_atom": 54}, "notes_on_the_results": {"notes": ["The formation energy is relative to ferromagnetic fcc Ni, tetragonal In and diamond Ge.", "The relaxed crystal is itself among the listed phases, one built by analogy with a form of Ni₅Ga₃Ge₂.", "No lower state came from starting with parallel or opposed spins."]}, "run_times": {"relaxation_and_ground_state": ["The learned potential PET-OMat, first guess at the structure, which DFT may not use (20 atoms): 18 s on 4 vCPUs (AMD EPYC).", "r²SCAN single point, 3 runs (20 atoms): from 28 s (108 k-points, light settings) to 50 s (40 k-points, spin-polarised) on 4 vCPUs (Intel Xeon), summing to 1.9 min.", "r²SCAN single point, 10 runs: from 13 s (20 atoms, 324 k-points) to 52 s (40 atoms, 72 k-points, spin-polarised, light settings) on 16 vCPUs (Intel Xeon), summing to 5.3 min.", "r²SCAN relaxation (20 atoms, 180 k-points, 5 steps): 36 s on 16 vCPUs (Intel Xeon).", "r²SCAN single point with band energies (20 atoms, 180 k-points, bands at 147 k-points): 25 s on 16 vCPUs (Intel Xeon).", "Together these used 1.8 vCPU-hours."]}}